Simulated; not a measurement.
{"material": "amorphous Ge₂₂Se₆₆S₇Te₅", "nominal_atomic_percent": {"Ge": 22.0, "S": 7.0, "Se": 66.0, "Te": 5.0}, "how_its_cells_were_made": "A learned potential (a NEP) cooled 6 melts of about 100 atoms (starting temperature 1200 K) at 0.7 K/ps, under 0.3 GPa, and another, PET-MAD, annealed them. VASP, in r²SCAN+rVV10 without spin, then relaxed each glass's atoms and volume at 0 K. The melts were cooled under a load, which was chosen to bring six trial glasses near their measured densities. So fast a quench leaves more disorder than a real glass has, and the composition may really crystallise or unmix.", "cells": 6, "density": {"method": "The volume that VASP's r²SCAN+rVV10 gave after the learned potential's quench.", "known_error": "It was about 4% under the measured density in 32 chalcogenide glasses and films.", "g_per_cm3": 4.13}, "thermal_conductivity": {"method": "Calculated by the harmonic theory of Allen and Feldman, in r²SCAN+rVV10 without spin, by our plane-wave PAW DFT code. That relaxed each cell's atoms again at its volume, to 0.003 eV/Å, and found its force constants by perturbation theory, at 300 eV and Γ. They were interpolated to 4×4×4 wavevectors, with the long-ranged forces of the Born charges. Those forces are left out in cell 3, where the filled and empty levels at that k-point, which may be a defect's, lie within 0.5 eV, and the levels there are smeared by 0.05 eV. A mode's diffusivity sums its couplings to the others by the heat flux, and we gave that sum's delta function a Gaussian's standard deviation of 0.39 to 0.41 meV, which is four spacings of the lower half of the modes. The modes have Bose–Einstein statistics, and the structure is frozen at every temperature. Anharmonicity, the long free paths of sound waves, any electrons' heat and a film's interfaces are left out.", "known_error": "It usually reads low, and it failed its check on changes. For about 35 chalcogenide glasses and films at room temperature, it gave a median of about 0.75 of the measured value, and 0.6 to 1.15 for eight in ten. Most bulk selenides read about 0.7, as did Ge₂Sb₂Te₅, the best-measured film, while one laboratory's films and two Te-rich glasses mostly read high. It followed the changes among bulk Ge–Ga–Se glasses, but among like tellurides it did worse than assuming none. Other temperatures are unchecked, and many such glasses soften or crystallise below 600 K.", "numerical_tests": "In tests on about ten chalcogenide cells, another k-point moved the value at 300 K by up to 4%, and the recommended 500 eV by about 1% at most. Leaving out the Born charges' forces lowered it by 2 to 6%. VASP's force constants, with our own sum, gave 7% more in one cell. Twice the atoms moved GeSe₂'s by −1 ± 3%.", "at_300_k_w_per_m_k": 0.132, "its_standard_error_over_the_cells": 0.004, "by_cell_at_300_k_w_per_m_k": {"1": 0.125, "2": 0.138, "3": 0.137, "4": 0.129, "5": 0.144, "6": 0.121}, "thermal_diffusivity_at_300_k_mm2_per_s": 0.105, "by_temperature_w_per_m_k": {"100 K": 0.12, "150 K": 0.127, "200 K": 0.13, "250 K": 0.131, "300 K": 0.132, "400 K": 0.133, "500 K": 0.134, "600 K": 0.134}}, "minimum_thermal_conductivity": {"method": "Cahill and Pohl's formula, for comparison, with the speeds of sound from Voigt's averages of VASP's r²SCAN+rVV10 elastic constants. For those a learned potential proposed how the ions follow a strain.", "known_error": "It reads high. For about 35 chalcogenides, the value at 300 K was a median 1.3 times the measured one, and 1.1 to 2.1 for eight in ten. Such cells' Young's moduli average about 14% under the measured ones, so the speeds are probably a little low.", "longitudinal_and_transverse_speeds_km_per_s": [2.16, 1.17], "at_300_k_w_per_m_k": 0.25, "at_high_temperature_w_per_m_k": 0.25}, "thermodynamics": {"method": "Our harmonic sums over the same r²SCAN+rVV10 modes of our DFT code, at constant volume.", "known_error": "They weren't checked against measurements. They leave out anharmonicity, expansion, the glass transition and the configurational entropy.", "heat_capacity_j_per_g_k": {"100 K": 0.218, "150 K": 0.262, "200 K": 0.285, "250 K": 0.298, "300 K": 0.306, "400 K": 0.314, "500 K": 0.318, "600 K": 0.32}, "vibrational_entropy_at_300_k_j_per_k_and_mole_of_atoms": 40.5, "zero_point_energy_mev_per_atom": 28.6}, "vibrations": {"method": "Our sums over the same harmonic r²SCAN+rVV10 modes and Allen–Feldman diffusivities of our DFT code, with the cells pooled. A participation ratio is 1 where all atoms share a mode's energy equally.", "known_error": "They weren't checked against measurements. In four cells of various glasses, VASP's wavenumbers agreed within about 5 cm⁻¹ (root mean square). So small a cell describes the lowest band poorly, and overstates a localised mode's participation ratio.", "columns": ["per cent of the modes", "their mean diffusivity in mm²/s", "per cent of the conductivity at 300 K", "their mean participation ratio at Γ", "per cent of the infrared intensity at Γ, by the Born charges of cells 1, 2, 4, 5 and 6"], "by_wavenumber_per_cm": {"0 to 50": [16.8, 0.283, 48.0, 0.42, 0.8], "50 to 100": [25.2, 0.141, 35.7, 0.42, 4.2], "100 to 150": [15.7, 0.06, 9.3, 0.3, 5.1], "150 to 200": [5.9, 0.009, 0.5, 0.09, 3.9], "200 to 250": [11.7, 0.011, 1.2, 0.09, 17.0], "250 to 300": [16.8, 0.032, 4.7, 0.14, 42.4], "300 to 350": [4.1, 0.014, 0.5, 0.08, 9.0], "350 to 400": [3.3, 0.007, 0.2, 0.03, 16.4], "400 to 450": [0.7, 0.004, 0.0, 0.03, 1.3]}}, "dielectric_response": {"method": "Perturbation theory in r²SCAN+rVV10 by our DFT code, on one shifted k-point, with the ions' part from the harmonic modes at Γ. One soft mode can dominate that part in a cell, so these are medians over cells 1, 2, 4, 5 and 6.", "known_error": "These weren't checked against measurements, and defect levels in a quenched cell's gap can inflate them. In 99 chalcogenide cells the electronic constant was a median 6% above that of a method in VASP, and the static one 9%.", "electronic_dielectric_constant": 6.49, "static_dielectric_constant": 8.4, "mean_born_charges_e": {"Ge": 2.41, "S": -1.41, "Se": -0.7, "Te": 0.53}}, "run_times": ["r²SCAN+rVV10 relaxation, perturbation theory with a field and Allen–Feldman sums in our DFT code, 5 runs (100 atoms): 1,047 to 1,104 s each on 16 vCPUs (AMD EPYC).", "r²SCAN+rVV10 relaxation, perturbation theory and Allen–Feldman sums in our DFT code (100 atoms): 998 s on 16 vCPUs (AMD EPYC)."]}